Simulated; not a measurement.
{"formula": "Ni3TeO6", "space_group": "R3", "property": "effective masses", "method": {"name": "r²SCAN+U without spin–orbit coupling or phonons, as the bare bands' conductivity masses, averaged over each edge's carriers at 300 K", "program": "The DFT code and BoltzTraP2 26.3.1"}, "notes": ["A carrier's mass is the harmonic mean over directions.", "The distance to the next band is the least at one k-point, among the states within 0.1 eV of the edge.", "The moments are held in their order, which a real crystal may have lost at 300 K. Another order, even of nearly the same energy, can halve or double a heavy mass.", "These masses can depend strongly on the U, and with the same U two codes differed by a quarter in one of our tests. Real carriers in such a crystal may hop as small polarons, which are left out.", "The remaining notes are on the crystal's structure and ground state.", "In our tests on oxides of divalent Mn or Ni, the gap in r²SCAN with a U was mostly too narrow, by up to 1.8 eV.", "r²SCAN+U can choose the wrong magnetic order, or give one to a crystal that really has none."], "caution": "Some of these results are doubtful; see the notes after them.", "structure": {"cell": {"a": 5.117, "c": 13.805}, "sites": [["Ni", "3a", 0, 0, 0], ["Ni", "3a", 0, 0, 0.2025], ["Ni", "3a", 0, 0, 0.4933], ["Te", "3a", 0, 0, 0.694], ["O", "9b", 0.0308, 0.6916, 0.764], ["O", "9b", 0.0405, 0.3706, 0.2694]], "relaxed_in": "r²SCAN+U (U = 2.4 eV on Ni)", "starting_structure": "a measured one from the Crystallography Open Database"}, "values": {"electron_mass_mₑ": 0.4, "electron_masses_by_direction_mₑ": {"in the ab plane": 0.42, "along c": 0.38}, "electron_density_of_states_mass_mₑ": 0.39, "effective_density_of_conduction_states_at_300_K_per_cm3": 6.1e+18, "distance_to_the_next_conduction_band_of_its_spin_eV": 1.4, "hole_mass_mₑ": 6.4, "hole_masses_by_direction_mₑ": {"in the ab plane": 5.0, "along c": 15}, "hole_density_of_states_mass_mₑ": 12, "effective_density_of_valence_states_at_300_K_per_cm3": 1e+21, "distance_to_the_next_valence_band_of_its_spin_eV": 0.0}, "ground_state": {"method": "r²SCAN+U", "program": "dft", "energy_above_hull_meV_per_atom": 0, "magnetic_order": "antiferromagnetic"}, "notes_on_the_results": {"notes": ["The magnetic cell is twice as large as the crystal's primitive cell. That folds the bands, so the next band can be the same one, brought from another wavevector.", "The remaining notes are on the crystal's structure and ground state.", "Learned potentials relaxed some other structures of this formula and put them higher, and DFT didn't calculate them, so one may still be lower."], "on_the_method": {"known_error": "We have no test on magnets or on bands as narrow as its holes', whose masses depend strongly on the functional and the U, and whose real carriers often hop as small polarons."}}, "run_times": {"this_property": ["r²SCAN+U single point with band energies, 7 runs (20 atoms, 256 k-points, spin-polarised): from 22 s (bands at 1 k-point) to 3.3 min (bands at 320 k-points) on 16 vCPUs, summing to 11 min.", "BoltzTraP2, band interpolation and Boltzmann transport (20 atoms, 10 bands, 366 irreducible k-points): 35 s on 4 vCPUs (AMD EPYC).", "Together these used 3.0 vCPU-hours."]}}